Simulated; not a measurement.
{"formula": "C26H32F2S2", "space_group": "P-1", "property": "refractive index and optical absorption", "method": {"name": "r²SCAN+rVV10 by independent particles, moved to HSE06's gap, without excitons, local fields, phonons or spin–orbit coupling", "program": "dft", "known_error": "In our tests on three crystals of molecules or rare-gas atoms the refractive index was 6 to 9% too high, partly because their relaxed cells are denser than the measured ones."}, "notes": ["Local fields, which are strong in a molecule or a molecular ion, would lower the index most along its bonds, and can halve the birefringence.", "The onsets rest on HSE06's gap, which is too narrow in such crystals, and leave out excitons, which lower a real edge and so take back much of that error, or reverse it. In our two tests, that gap lay 0.3 and 0.4 eV above the measured edge of absorption.", "Coordinates of k are in the reciprocal axes of the conventional cell.", "The remaining notes are on the crystal's structure and ground state.", "In a crystal of molecules, the gap in r²SCAN+rVV10 was typically 35 to 45% narrower than by G₀W₀ in our tests."], "values": {"refractive_index_at_long_wavelengths": 1.83, "electronic_permittivity": 3.4, "refractive_index_at_589_nm": 1.95, "refractive_index_at_589_nm_by_polarisation": {"at 45° from c": 1.62, "at 37° from b": 1.89, "at 46° from a": 2.34}, "birefringence_at_long_wavelengths": 0.484, "birefringence_at_589_nm": 0.726, "abbe_number": 6.2, "onset_of_direct_absorption_at_1_per_μm_eV": 2.99, "onset_above_band_gap_eV": 0.0, "onset_of_direct_absorption_at_10_per_μm_eV": 2.99, "direct_absorption_at_589_nm_per_μm": 0, "efficiency_of_an_ideal_solar_cell_0.5_μm_thick_by_direct_absorption_percent": 3.9}, "structure": {"cell": {"a": 4.644, "b": 8.149, "c": 15.025, "alpha": 79.32, "beta": 83.35, "gamma": 77.2}, "sites": [["C", "2i", 0.002, 0.3398, 0.4824], ["C", "2i", 0.0196, 0.2963, 0.2089], ["C", "2i", 0.0576, 0.7609, 0.0387], ["C", "2i", 0.0365, 0.1974, 0.7952], ["C", "2i", 0.0834, 0.2532, 0.0453], ["C", "2i", 0.1357, 0.7139, 0.8732], ["C", "2i", 0.1709, 0.2073, 0.8818], ["C", "2i", 0.1875, 0.4385, 0.4325], ["C", "2i", 0.1953, 0.6024, 0.4467], ["C", "2i", 0.2635, 0.1881, 0.7159], ["C", "2i", 0.3855, 0.7083, 0.3925], ["C", "2i", 0.3663, 0.05, 0.6726], ["C", "2i", 0.4053, 0.3252, 0.6782], ["H", "2i", 0.0137, 0.2146, 0.4657], ["H", "2i", 0.072, 0.9117, 0.1942], ["H", "2i", 0.1377, 0.6887, 0.2204], ["H", "2i", 0.1367, 0.4021, 0.1946], ["H", "2i", 0.1345, 0.6855, 0.7314], ["H", "2i", 0.183, 0.8635, 0.0227], ["H", "2i", 0.1842, 0.1795, 0.2275], ["H", "2i", 0.2203, 0.6431, 0.0588], ["H", "2i", 0.21, 0.3553, 0.0283], ["H", "2i", 0.2468, 0.1354, 0.0647], ["H", "2i", 0.2634, 0.8152, 0.8563], ["H", "2i", 0.2977, 0.5952, 0.8915], ["H", "2i", 0.2967, 0.3096, 0.8673], ["H", "2i", 0.297, 0.9293, 0.6854], ["H", "2i", 0.3331, 0.0891, 0.9011], ["H", "2i", 0.3524, 0.4455, 0.7026], ["S", "2i", 0.3662, 0.9133, 0.4126], ["F", "2i", 0.3719, 0.3697, 0.3662]], "relaxed_in": "r²SCAN+rVV10", "starting_structure": "a measured one from the Crystallography Open Database"}, "ground_state": {"method": "r²SCAN+rVV10", "program": "dft", "energy_above_hull_meV_per_atom": 114, "magnetic_order": "none"}, "notes_on_the_results": {"notes": ["Every transition is moved up by 0.58 eV, which makes the least direct gap 2.99 eV, as in HSE06. That is also its band gap, to within 0.02 eV.", "The transition across r²SCAN+rVV10's least direct gap, at the zone-boundary point k = (0.5, 0, 0), is allowed: its Kane energy 2|p|²/m is 2.53 eV, as a mean over polarisations.", "Some polarisation reaches 1 per μm at 2.99 eV, but from 3.44 to 3.65 eV none does, and only at 4.27 eV do they all. The first polarisation lies at 33° from a and the last at 38° from a, 62° apart. In between, the strongest absorption falls back to 0.00 per μm, at 3.48 eV.", "Up to 10 eV, the mean ε₂, smoothed by 0.1 eV, has 5 peaks, of which the lowest in energy and the most prominent are 5.4 at 3.2 eV, 1.3 at 4.6 eV, 1.8 at 5.5 eV and 1.5 at 6.9 eV.", "The mean indices, the absorption, its onsets and the efficiency are from n and k averaged over the three principal polarisations, whose permittivities are the eigenvalues of the complex tensor. The electronic permittivity is the mean of those eigenvalues in the static limit, and so needn't be the mean index squared.", "Sunlight (AM1.5G) offers 1.9 mA/cm² above the band gap of 2.98 eV, of which a film 500 nm thick on a mirror, with no reflection at its front, absorbs 1.6. With only the radiative loss of a perfect absorber with that gap, a film's efficiency would be 3.9%.", "At photon energies where a polarisation has a negative ε₁ and an ε₂ under 0.05, it reflects light and hardly absorbs it, so its k counts as zero in the absorption, the onsets and the efficiency. That holds for a uniform film, and for these smeared lines, which have no far tails. Lines with tails could absorb much of that light, and so could a film of very fine grains, unless all three ε₁ are negative. Counting that k would raise the efficiency from 3.9 to 4.7%.", "The remaining notes are on the crystal's structure and ground state.", "Its volume ends 5% smaller than in the measured structure from which it began. The calculation leaves out thermal and zero-point expansion."]}, "run_times": {"this_property": ["HSE06 single point with band energies (62 atoms, 24 k-points, bands at 4 k-points): 57 s on 32 vCPUs (Intel Xeon).", "r²SCAN+rVV10 single point with independent-particle optics (62 atoms, 36 k-points, 220 bands, k·p interpolation between the k-points): 43 s on 16 vCPUs (AMD EPYC).", "r²SCAN+rVV10 single point with independent-particle optics (62 atoms, 36 k-points, 1 k-point for the optics, 78 empty bands): 37 s on 16 vCPUs (AMD EPYC).", "Together these used 52 vCPU-minutes."]}}